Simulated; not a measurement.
{"formula": "NiC2N2H4S4", "space_group": "P2_1/c", "property": "band gap", "method": {"name": "HSE06, without phonons or spin–orbit coupling, but for the values that name the coupling", "program": "dft", "known_error": ""}, "notes": ["HSE06's band edges were sought on its k-mesh, at points where the ground state's bands lie at or near their edges, and where its own levels pointed to a narrower gap. So a place that symmetry doesn't fix is usually taken from those bands, and is only rough.", "Coordinates of k are in the reciprocal axes of the conventional cell."], "structure": {"cell": {"a": 8.903, "b": 9.428, "c": 11.218, "beta": 128.76}, "sites": [["Ni", "4e", 0.2153, 0.1058, 0.1727], ["C", "4e", 0.0988, 0.7025, 0.372], ["C", "4e", 0.465, 0.5108, 0.2766], ["N", "4e", 0.2546, 0.7512, 0.895], ["N", "4e", 0.3129, 0.0428, 0.7541], ["H", "4e", 0.2149, 0.1021, 0.6599], ["H", "4e", 0.2655, 0.7447, 0.3103], ["H", "4e", 0.3, 0.0392, 0.8381], ["H", "4e", 0.3513, 0.6892, 0.9874], ["S", "4e", 0.0526, 0.723, 0.4985], ["S", "4e", 0.0844, 0.1116, 0.2857], ["S", "4e", 0.3583, 0.1092, 0.0688], ["S", "4e", 0.4839, 0.5062, 0.8469]], "relaxed_in": "r²SCAN+rVV10", "starting_structure": "a measured one from the Crystallography Open Database"}, "values": {"band_gap_eV": 3.23, "gap_type": "direct", "valence_top_at": "near k = (0.26, 0.02, −0.2)", "conduction_bottom_at": "near k = (0.26, 0.02, −0.2)", "least_direct_gap_eV": 3.23, "band_gap_with_spin_orbit_eV": 3.21}, "ground_state": {"method": "r²SCAN+rVV10", "program": "dft", "energy_above_hull_meV_per_atom": 132, "band_gap_eV": 1.54, "magnetic_order": "none"}, "notes_on_the_results": {"notes": ["The gap with spin–orbit coupling is HSE06's, less the 0.02 eV that the coupling takes from the gap in r²SCAN on this structure."]}, "run_times": {"this_property": ["HSE06 single point with band energies (52 atoms, 16 k-points, bands at 6 k-points): 72 s on 32 vCPUs (Intel Xeon).", "r²SCAN single point, 2 runs (52 atoms): 11 s (16 k-points) and 17 s (60 k-points) on 16 vCPUs (Intel Xeon).", "r²SCAN single point with band energies, 3 runs (52 atoms, 16 k-points): from 19 s (bands at 15 k-points) to 70 s (bands at 69 k-points) on 16 vCPUs (Intel Xeon), summing to 1.9 min.", "r²SCAN+SOC single point with band energies (52 atoms, 16 k-points, with a search for the band edges over many further k-points): 47 s on 16 vCPUs (Intel Xeon).", "Together these used 89 vCPU-minutes.", "Of these, the runs added for a study of the band edges with spin–orbit coupling (methods run: r²SCAN, r²SCAN+SOC) used 51 vCPU-minutes.", "A calculation may also rest on runs that weren't added for it."]}}